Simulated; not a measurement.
{"formula": "ZrSeCl", "space_group": "Pmmn", "property": "Bader charges", "method": {"name": "r²SCAN+rVV10, with Bader's analysis of the density", "program": "our DFT code", "known_error": "In our tests on over 100 crystals, our DFT code's and VASP's mean charges of an element differed by 0.01 e in the median, and by about 0.3 e at most, in perchlorates, where our DFT code's match a calculation with all the electrons."}, "notes": ["A Bader charge is not an oxidation state: in a salt it's usually smaller, and in an alloy it also counts how the atoms share the space.", "Our own script averages the atoms' charges, and gives any maximum of the density on a bond between two like atoms of a non-metal or metalloid to those atoms.", "Electrons between the atoms, as in an electride, count as an atom's unless the density has a maximum there."], "values": {"mean_charges_e": {"Zr": 1.89, "Se": -1.19, "Cl": -0.7}, "mean_basin_volumes_Å3": {"Zr": 13.7, "Se": 29.1, "Cl": 29.2}}, "structure": {"origin_choice": 2, "cell": {"a": 3.687, "b": 5.275, "c": 7.398}, "sites": [["Zr", "2a", 0.25, 0.25, 0.1122], ["Se", "2b", 0.25, 0.75, 0.1564], ["Cl", "2b", 0.25, 0.75, 0.6423]], "relaxed_in": "r²SCAN+rVV10", "starting_structure": "a calculated one from the Alexandria database"}, "ground_state": {"method": "r²SCAN+rVV10", "program": "our DFT code", "energy_above_hull_meV_per_atom": 11, "magnetic_order": "none"}, "notes_on_the_results": {"notes": ["The remaining notes are on the crystal's structure and ground state.", "The crystal's relaxation began in space group P2_1/m with 6 atoms in the primitive cell, and ended within 0.03 Å of the higher symmetry of space group Pmmn."]}, "run_times": {"this_property": ["Our DFT code, r²SCAN+rVV10 single point with Bader charges (6 atoms, 600 k-points): 13 s on 16 vCPUs (Intel Xeon)."]}}